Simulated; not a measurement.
{"formula": "LuTe3", "space_group": "Cmcm", "property": "surface energy and work function", "of": {"face": "(0 1 0)", "termination": "2 Te, with Lu at 2.46 Å beneath it as cut"}, "method": {"name": "r²SCAN+rVV10 on a slab", "program": "dft", "known_error": "In our r²SCAN tests, work functions were 0.2 eV too low on average and up to 0.7 (37 faces of 16 crystals), and five elements' mean surface energies within 21% of measurement; compounds' are untested."}, "notes": ["The surface stress is rough: in our test on one face of a metal, it went from 0.8 to 1.9 N/m with the mesh and the thickness.", "Layers, chains or molecules can stay where the learned potential left them, with forces under the limit, so the outer atoms' moves are unsure.", "The cut breaks no bond between nearest neighbours.", "The slab is bare and stoichiometric. A learned potential (PET-OMat) chose its cut and starting positions, from which r²SCAN+rVV10 relaxed it. A reconstruction may have been missed, and no other thickness was tried.", "The values leave out spin–orbit coupling."], "values": {"surface_energy_J_per_m2": 0.19, "cleavage_energy_meV_per_A2": 24.0, "work_function_eV": 4.91, "tensile_surface_stress_averaged_over_directions_N_per_m": 0.0, "outer_atoms_move_out_from_slab_middle_A": {"Te": 0.01}}, "structure": {"cell": {"a": 4.223, "b": 25.357, "c": 4.346}, "sites": [["Lu", "4c", 0, 0.1709, 0.25], ["Te", "4c", 0, 0.2937, 0.25], ["Te", "4c", 0, 0.5737, 0.25], ["Te", "4c", 0, 0.9262, 0.25]], "relaxed_in": "r²SCAN+rVV10", "starting_structure": "a calculated one from the Materials Project", "slab": {"atoms": 8, "thickness_A": 12.7, "surface_cell": {"a": 4.35, "b": 4.22, "gamma": 90.0}}}, "ground_state": {"method": "r²SCAN+rVV10", "program": "dft", "energy_above_hull_meV_per_atom": 30, "magnetic_order": "none"}, "run_times": {"this_property": ["The learned potential PET-OMat, first guess at the structure, which DFT may not use (8 atoms): 10 s on 4 vCPUs (AMD EPYC).", "The learned potential PET-OMat, screening and relaxations of candidate slabs (at most 112 atoms, 14 faces): 2.6 min on 16 vCPUs (AMD EPYC).", "r²SCAN+rVV10 relaxation in a fixed cell (8 atoms, 81 k-points, cell with vacuum, 4 steps): 14 s on 16 vCPUs (AMD EPYC).", "r²SCAN+rVV10 single point (8 atoms, 169 k-points, cell with vacuum): 39 s on 4 vCPUs (AMD EPYC).", "r²SCAN+rVV10 single point (8 atoms, 1,014 k-points): 21 s on 16 vCPUs (AMD EPYC).", "Together these used 54 vCPU-minutes."]}}